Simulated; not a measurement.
{"formula": "Ag2InGaS4", "space_group": "I-4", "property": "point defect", "of": {"defect": "Sr on Ag's site", "site": ["Ag", "2c", 0, 0.5, 0.25]}, "method": {"name": "r²SCAN supercell at one k-point, searched from several starting structures in PBEsol, corrected for its size, and set against HSE06's band edges", "program": "VASP 6.6.1, with our DFT code for the band edges and the permittivity, and pydefect 0.10.1 for the correction", "known_error": "Twenty donors' levels were 0.15 eV from measured ones on average, but the seven deeper than 0.1 eV were 0.4 off and the worst 1.4; formation energies were 0.5 eV off for Schottky and Frenkel pairs, nearly all in halides, and a like calculation of neutral oxygen vacancies was 0.8 eV off."}, "notes": ["Charges from +1 to −1 were calculated, in a supercell of 48 atoms whose images lie 10.7 Å apart. There, at one mean-value k-point, away from Γ, VASP relaxed eleven defect structures with PBEsol, and then, with r²SCAN, the best at each charge that the defect held. A relaxation stops, often at its first step in the second functional, once it is predicted to gain under 4 meV more in the first or 8 meV in the second, and that gain is counted. One that runs out of steps may have up to 50 meV left. The size correction (after Kumagai and Oba) uses a static permittivity of 9.3 to 9.5 by axis. Of two sites it is on the one that is lowest at a charge of +1, by 0.17 eV in PBEsol. Its other charges were started only there, and on another site its levels may differ.", "Only the nearest neighbours are listed, so longer bonds may be left out.", "The remaining notes are on the crystal's structure and ground state.", "r²SCAN puts Cu's and Ag's filled d levels too high, so such a compound's gap is typically 0.6 to 1.1 eV too narrow, and can close."], "caution": "Some of these results are doubtful; see the notes after them.", "structure": {"cell": {"a": 5.823, "c": 10.873}, "sites": [["Ag", "2a", 0, 0, 0], ["Ag", "2c", 0, 0.5, 0.25], ["In", "2b", 0, 0, 0.5], ["Ga", "2d", 0, 0.5, 0.75], ["S", "8g", 0.2244, 0.2653, 0.6316]], "relaxed_in": "r²SCAN", "starting_structure": "a calculated one from the Materials Project"}, "values": {"stable_charges": null, "transition_levels": null, "formation_energy_with_fermi_level_at_valence_band_top_eV": null, "formation_energy_with_fermi_level_in_mid_gap_eV": null}, "ground_state": {"method": "r²SCAN", "program": "our DFT code", "energy_above_hull_meV_per_atom": 0, "magnetic_order": "none"}, "notes_on_the_results": {"notes": ["The band edges are HSE06's, by our DFT code, 1.8 eV apart. Aligned by the mean electrostatic potential, HSE06's valence-band top lies 0.48 eV below r²SCAN's, and its conduction-band bottom 0.20 eV above r²SCAN's, whose gap is 1.15 eV with the supercell's settings. Unless it is said below, a deep level stays put while those edges move, so its depth changes by that edge's shift.", "The defect's levels aren't settled, since at a charge of −1 the whole cell rearranged. Started from the same rearrangement, the perfect supercell gains nothing that matters in PBEsol, so the rearrangement is the defect's own, and reaches too far for this cell.", "The study goes on without counting those runs of the defect, so none of the numbers below is settled. That leaves no calculated state at a charge of −1, though one there may be stable. It may lie far lower, so any formation energy below may be far too high, and any charge beyond those that were calculated is a guess. As the Fermi level rises through the gap, the defect's charge goes from +1 to 0. (+1/0) is shallow: no deeper state of its electron was found, and a hydrogen-like model with a calculated band mass of 0.17 free-electron masses binds it by roughly 0.027 eV.", "At a charge of +1, it has 4 S at 2.81 Å, where Ag had 4 S at 2.57 Å.", "Formation energy, not settled: 1.04 eV with the Fermi level in mid-gap (0.12 eV at the valence-band top and 1.93 eV at the conduction-band bottom), under the conditions of growth that favour the defect most, with chemical potentials, counted from the elements at 0 K, of −4.58 eV for Sr and 0.00 eV for Ag, in equilibrium with elemental Ag, solid AgGaS₂ from the Materials Project and solid SrGa₂S₄ from the Materials Project.", "At a charge of −1 at least one starting structure didn't settle, or rearranged the whole cell, and is left out. At a charge of −1 the extra electrons spread widely from each of the search's usual starting structures that settled in PBEsol, whose conduction band lies too low. So four distorted starting structures were relaxed again at a k-point where that band lies 0.54 eV higher. The lowest structure that kept those electrons localised is the best at that charge back at the usual k-point, but its distortion reaches too far for this cell. A DX centre isn't ruled out.", "These further numbers aren't settled. A state at a charge of −1 isn't counted, since the whole cell rearranged. If it is counted, then by r²SCAN's own states, at +1 and −1, the uncounted state at a charge of −1 misses being stable by 0.58 eV."]}, "run_times": {"this_property": ["Our DFT code, r²SCAN single point (8 atoms, 4×4×4 k-mesh): 6 s on 4 vCPUs (AMD EPYC).", "Our DFT code, HSE06 single point (8 atoms, 75 k-points): 30 s on 16 vCPUs (AMD EPYC).", "Our DFT code, r²SCAN single point with band energies (8 atoms, 5×5×5 k-mesh, bands at 4 k-points): 7 s on 4 vCPUs (AMD EPYC).", "Our DFT code, r²SCAN DFPT Γ-point phonons, permittivity and Born charges with their ground state (8 atoms, 128 k-points, 9×9×9 k-mesh for the density and further k-points of its own for the field's response): 80 s on 16 vCPUs (AMD EPYC).", "pydefect, finite-size charge corrections, 16 runs: 2 to 4 s each on 4 vCPUs, summing to 46 s.", "Its runs, timed or not, include those on the perfect crystal, and any on an element, but not those behind its hull of competing phases."]}}